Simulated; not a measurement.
{"formula": "MnPt5Zn6", "space_group": "Cmmm", "property": "relaxed structure and formation energy", "method": {"name": "r²SCAN", "program": "our DFT code", "known_error": "On magnetic metals in our tests, it missed measured formation enthalpies by 0.08 eV per atom and volumes by 2% on average. Its competing phases and elements may have used any of our builds. Put on one zero, their energies agreed within 0.13 meV per atom in nine of ten, but about one magnetic run in fifty ended in another state."}, "notes": ["A learned potential took the relaxation's first steps, and DFT finished it. No distortion of lower symmetry was looked for, except any that an order of spins or orbitals brings, so the crystal may be unstable against one.", "The values with spin–orbit coupling rest on a further run, with no atom moved and the spins started along c. All the others leave it out. In our tests on six compounds, our DFT code and VASP differed by 0.01 eV per atom on average in the coupling's effect on the formation energy.", "The hull is built from a list of measured and predicted phases of these elements, in the same method. Most of those were relaxed by a learned potential and then loosely by DFT, which in a few left the potential's cell as it was.", "In our tests the cohesive energies of 22 transition metals missed by 0.4 eV per atom on average, and a compound carries its elements' errors in proportion.", "The states at the Fermi level are averaged over about 0.1 eV.", "A label such as Pt1 counts that element's sites, in the structure's order.", "The formation energy is relative to antiferromagnetic δ-Mn (lower in r²SCAN than its usual form), fcc Pt and hcp Zn.", "Our list of phases has no other structure of this formula, so none was compared.", "r²SCAN can give a metal moments that are too large, or that the real one lacks, and can choose the wrong order."], "values": {"formation_energy_eV_per_atom": -0.574, "energy_above_hull_meV_per_atom": 24, "cohesive_energy_eV_per_atom": 3.95, "band_gap_eV": 0.0, "states_at_fermi_level_per_eV_per_atom": 0.25, "unenhanced_sommerfeld_coefficient_mJ_per_K2_per_mol_of_atoms": 0.59, "density_g_per_cm3": 13.86, "volume_Å3_per_atom": 14.21, "magnetic_order": "antiferromagnetic", "kind_of_order_is_decided_in_this_method": true, "net_moment_μB_per_formula_unit": 0.0, "formation_energy_with_spin_orbit_eV_per_atom": -0.546, "band_gap_with_spin_orbit_eV": 0.0, "states_at_fermi_level_with_spin_orbit_per_eV_per_atom": 0.26, "dimensions_of_bonding": 3, "is_polar": false, "nearest_neighbours_Å": {"Pt–Zn": 2.63, "Mn–Zn": 2.71}, "neighbours": {"Mn": "8 Zn (4 at 2.71 and 4 at 2.72 Å) and 4 Pt at 2.75 Å [cuboctahedron]", "Pt1": "8 Zn (4 at 2.63 and 4 at 2.71 Å) and 4 Pt at 2.83 Å [cuboctahedron]", "Pt2": "8 Zn (2 at 2.65, 4 at 2.68 and 2 at 2.74 Å), 2 Mn at 2.75 Å and 2 Pt at 2.98 Å [cuboctahedron]", "Pt3": "8 Zn (2 at 2.64, 2 at 2.65 and 4 at 2.66 Å) and 4 Pt (2 at 2.82 and 2 at 2.83 Å) [cuboctahedron]", "Zn1": "6 Pt (2 at 2.63 and 4 at 2.65 Å), 2 Mn at 2.71 Å and 4 Zn at 2.86 Å [cuboctahedron]", "Zn2": "7 Pt at 2.64 to 2.74 Å, 1 Mn at 2.72 Å and 4 Zn (2 at 2.77 and 2 at 2.86 Å) [cuboctahedron]"}, "shortest_distances_of_other_pairs_Å": {"Mn–Mn": 3.98}, "lowest_mixture_of_other_formulas": [{"formula": "Pt7Zn12", "space_group": "Pbam", "share_of_atoms": 0.633, "formation_energy_eV_per_atom": -0.542, "structure_is_from": "the Materials Project"}, {"formula": "MnPt2Zn", "space_group": "I4/mmm", "share_of_atoms": 0.333, "formation_energy_eV_per_atom": -0.699, "structure_is_from": "the Materials Project"}, {"formula": "PtZn", "space_group": "P4/mmm", "share_of_atoms": 0.033, "formation_energy_eV_per_atom": -0.632, "structure_is_from": "the Materials Project"}], "energy_above_that_mixture_meV_per_atom": 24}, "structure": {"cell": {"a": 3.976, "b": 12.054, "c": 7.113}, "sites": [["Mn", "2a", 0, 0, 0], ["Pt", "2d", 0, 0, 0.5], ["Pt", "4i", 0, 0.342, 0], ["Pt", "4j", 0, 0.3328, 0.5], ["Zn", "4l", 0, 0.5, 0.2585], ["Zn", "8n", 0, 0.1701, 0.2511]], "relaxed_in": "r²SCAN", "before_relaxation": {"source": "a calculated one from the Alexandria database", "space_group": "Cmmm", "cell": {"a": 4.027, "b": 12.172, "c": 7.14}, "sites": [["Mn", "2a", 0, 0, 0], ["Pt", "2d", 0, 0, 0.5], ["Pt", "4i", 0, 0.3425, 0], ["Pt", "4j", 0, 0.3328, 0.5], ["Zn", "4l", 0, 0.5, 0.2568], ["Zn", "8n", 0, 0.1694, 0.2496]]}}, "run_times": {"relaxation_and_ground_state": ["The learned potential PET-OMat, first guess at the structure, which DFT may not use (12 atoms): 11 s on 4 vCPUs (AMD EPYC).", "Our DFT code, r²SCAN single point (12 atoms, 48 k-points, spin-polarised): 23 s on 4 vCPUs (Intel Xeon).", "Our DFT code, r²SCAN single point, 10 runs (spin-polarised): from 7 s (12 atoms, 300 k-points, light settings) to 53 s (24 atoms, 270 k-points) on 16 vCPUs, summing to 3.6 min.", "Our DFT code, r²SCAN relaxation, 3 runs (spin-polarised): from 18 s (12 atoms, 240 k-points, 5 steps) to 82 s (24 atoms, 270 k-points, 4 steps) on 16 vCPUs, summing to 2.0 min.", "Our DFT code, r²SCAN single point with band energies (24 atoms, 270 k-points, bands at 120 k-points, spin-polarised): 82 s on 16 vCPUs (Intel Xeon).", "Our DFT code, r²SCAN single point with density of states (24 atoms, 64 k-points, 512-point k-mesh for the density of states, spin-polarised): 50 s on 16 vCPUs (Intel Xeon).", "Our DFT code, r²SCAN+SOC single point with density of states (24 atoms, 64 k-points, 512-point k-mesh for the density of states): 2.2 min on 16 vCPUs (AMD EPYC).", "Together these used 2.7 vCPU-hours."]}}